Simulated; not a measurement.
{"formula": "RbBe2CrF8", "space_group": "R-3", "property": "electric field gradients and quadrupole couplings", "method": {"name": "r²SCAN+U (U = 1 eV on Cr)", "program": "dft", "known_error": "In our tests on 74 crystals, none a known magnet or with a U, 83 quadrupole couplings lay typically 10% from the measured ones, but small ones can be far off, and in four salts with nearly degenerate d orbitals Fe's Mössbauer splittings were mostly 1.6 to 3 times too large."}, "notes": ["The gradients are for atoms at rest. Vzz is the tensor's principal value of largest size. A coupling is the size of eQVzz/h, for the isotope's tabulated quadrupole moment Q (Stone, IAEA, INDC(NDS)-0833, 2021). A site's number counts its element's sites in the structure's order.", "The gradients are those of the magnetic state, whose order, uneven filling of the orbitals or slight distortion can give a site a gradient or an asymmetry that the structure's symmetry forbids. Where it makes a site's atoms differ, the largest is given. An NQR line leaves out the hyperfine field of that order, which would split it.", "The remaining notes are on the crystal's structure and ground state.", "In our tests on five chlorides and bromides, the gap in r²SCAN with a U was up to 1.5 eV too narrow. We have tested no fluoride, whose gap may be several eV too narrow.", "r²SCAN+U can choose the wrong magnetic order, or give one to a crystal that really has none."], "caution": "The crystal's structure or ground state is in some doubt; see the notes after the results.", "structure": {"cell": {"a": 4.778, "c": 24.465}, "sites": [["Rb", "3a", 0, 0, 0], ["Be", "6c", 0, 0, 0.236], ["Cr", "3b", 0, 0, 0.5], ["F", "6c", 0, 0, 0.2966], ["F", "18f", 0.0099, 0.3782, 0.8795]], "relaxed_in": "r²SCAN+U (U = 1 eV on Cr)", "starting_structure": "a calculated one from the Alexandria database"}, "values": {"sites": {"Rb": {"Vzz_1e21_V_per_m2": 6.47, "asymmetry": 0.0, "Vzz_axis": "along c", "isotope": "87Rb", "quadrupole_coupling_size_MHz": 20.9, "highest_NQR_line_MHz": 10.4}, "Be": {"Vzz_1e21_V_per_m2": -0.42, "asymmetry": 0.0, "isotope": "9Be", "quadrupole_coupling_size_MHz": 0.534, "highest_NQR_line_MHz": 0.267}, "Cr": {"Vzz_1e21_V_per_m2": -0.48, "asymmetry": 0.0, "isotope": "53Cr", "quadrupole_coupling_size_MHz": 1.73, "highest_NQR_line_MHz": 0.864}, "F1": {"Vzz_1e21_V_per_m2": 5.26, "asymmetry": 0.0}, "F2": {"Vzz_1e21_V_per_m2": 10.7, "asymmetry": 0.36}}}, "ground_state": {"method": "r²SCAN+U", "program": "dft", "energy_above_hull_meV_per_atom": 6, "magnetic_order": "ferromagnetic", "kind_of_order_is_decided_in_this_method": false}, "notes_on_the_results": {"notes": ["The remaining notes are on the crystal's structure and ground state.", "The magnetic order is undecided, since the lowest states are too close to rank with confidence."]}, "run_times": {"this_property": ["r²SCAN+U single point with electric field gradients (12 atoms, 256 k-points, spin-polarised): 17 s on 16 vCPUs (Intel Xeon)."]}}